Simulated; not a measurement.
{"formula": "ZrTi2ZnN", "space_group": "P4/mmm", "property": "magnetic ordering temperature, exchange couplings and magnons", "method": {"name": "r²SCAN linear response, with a classical Monte Carlo", "program": "The DFT code and UppASD 6.0.2"}, "notes": ["The spins are turned slightly, with all the electrons free to relax, and the energy is mapped on E = −Σ J e·e over pairs of unit vectors, so a positive J favours parallel spins.", "The model leaves out anisotropy, which can hold a collinear order against a small gain.", "The Curie–Weiss temperature is much rougher than an ordering temperature, and can have the wrong sign where couplings compete.", "A coupling's neighbours are the number of such pairs that an atom of its first site has, on average."], "caution": "Some of these results are doubtful; see the notes after them.", "structure": {"cell": {"a": 4.093, "c": 4.47}, "sites": [["Zr", "1a", 0, 0, 0], ["Ti", "2e", 0, 0.5, 0.5], ["Zn", "1c", 0.5, 0.5, 0], ["N", "1b", 0, 0, 0.5]], "relaxed_in": "r²SCAN", "starting_structure": "a calculated one from the Alexandria database"}, "values": {"curie_temperature_K": null, "mean_field_temperature_K": null, "curie_weiss_temperature_K": 65, "model_keeps_the_order": false, "magnon_bandwidth_meV": null, "mean_spins_with_what_they_induce_μB": {"Ti": 0.49}, "chief_couplings": [{"pair": "Ti–Ti", "distance_Å": 2.89, "neighbours": 4, "J_meV": 1.9}, {"pair": "Ti–Ti", "distance_Å": 4.09, "neighbours": 2, "J_meV": 5.15}, {"pair": "Ti–Ti", "distance_Å": 4.09, "neighbours": 2, "J_meV": -4.0}, {"pair": "Ti–Ti", "distance_Å": 4.47, "neighbours": 2, "J_meV": 1.88}, {"pair": "Ti–Ti", "distance_Å": 5.79, "neighbours": 4, "J_meV": -1.57}, {"pair": "Ti–Ti", "distance_Å": 6.06, "neighbours": 4, "J_meV": 0.55}, {"pair": "Ti–Ti", "distance_Å": 6.06, "neighbours": 4, "J_meV": -0.31}, {"pair": "Ti–Ti", "distance_Å": 6.47, "neighbours": 8, "J_meV": -0.36}, {"pair": "Ti–Ti", "distance_Å": 8.19, "neighbours": 2, "J_meV": 0.95}, {"pair": "Ti–Ti", "distance_Å": 8.19, "neighbours": 2, "J_meV": -0.44}]}, "ground_state": {"method": "r²SCAN", "program": "dft", "energy_above_hull_meV_per_atom": 57, "magnetic_order": "ferromagnetic", "kind_of_order_is_decided_in_this_method": false}, "notes_on_the_results": {"notes": ["In this calculation it is a metal. The moment on Zr (0.17 μB) counts as induced, and not as a spin. Induced moments are by Hirshfeld's partitioning.", "All of one atom's couplings add up to: Ti +16.7 meV. The model fades them out between 12 and 24 Å, and each sum is of the faded ones, though the chief couplings are given whole. Couplings that aren't listed change these sums markedly.", "Cooled in UppASD, the model ends in a spiral or canted state, 8.5 meV per spin below this order. That gain is 50.5% of the cooled state's energy. In that state the Ti–Ti pairs at 4.09 Å that are parallel in this order have a mean cosine of +0.02, and the Ti–Ti pairs at 5.79 Å that are parallel in this order have a mean cosine of −0.97.", "In a classical Monte Carlo (UppASD) the cooled state orders at 103 K, against 132 K in mean field. Since that state isn't the collinear order that was calculated, neither of its temperatures is given as a value. Couplings from small turns may not hold so far from the calculated order, so they suggest only that turning some spins would lower it. Moments this small change their size as they turn, which the model leaves out, so the temperatures may be wrong by a factor of two or more.", "The response is on a k-mesh of 1,296 points, with a smearing of 0.1 eV.", "A metal's distant couplings converge slowly. In our test on 142 metals of up to 16 atoms, by the force theorem, a k-mesh 1.5 times as fine, with the couplings faded out by 36 Å, changed the mean-field temperature by a median 1%. It changed those stiffnesses and magnon speeds that we would give as values by a median 3%, and one in ten by over 14%, and it reversed the order's stability against small turns in 9 of the metals.", "The remaining notes are on the crystal's structure and ground state.", "The magnetic order is undecided, since the lowest states are too close to rank with confidence. DFT often gives a metal weak moments that the real one lacks, so this one's may not be real."]}, "run_times": {"this_property": ["r²SCAN single point (5 atoms, 192 k-points, spin-polarised, light settings): 4 s on 4 vCPUs (AMD EPYC).", "r²SCAN single point with exchange couplings (5 atoms, 1,296 k-points, spin-polarised): 16 min on 4 vCPUs (Intel Xeon).", "UppASD, classical Heisenberg Monte Carlo temperature scan with the model's ground state (2 spins and 1,558 couplings per cell, supercells of some thousands of spins): 7.6 min on 4 vCPUs (Intel Xeon).", "Together these used 96 vCPU-minutes."]}}